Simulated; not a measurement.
{"material": "amorphous As₁₁Ge₁₁Se₇₈", "nominal_atomic_percent": {"As": 11.0, "Ge": 11.0, "Se": 78.0}, "how_its_cells_were_made": "A learned potential (a NEP) cooled 6 melts of about 100 atoms (starting temperature 1200 K) at 0.7 K/ps, under 0.3 GPa, and another, PET-MAD, annealed them. VASP, in r²SCAN+rVV10 without spin, then relaxed each glass's atoms and volume at 0 K. The melts were cooled under a load, which was chosen to bring six trial glasses near their measured densities. So fast a quench leaves more disorder than a real glass has, and the composition may really crystallise or unmix.", "cells": 6, "density": {"method": "The volume that VASP's r²SCAN+rVV10 gave after the learned potential's quench.", "known_error": "It was about 4% under the measured density in 32 chalcogenide glasses and films.", "g_per_cm3": 4.23}, "thermal_conductivity": {"method": "Calculated by the harmonic theory of Allen and Feldman, in r²SCAN+rVV10 without spin, by our plane-wave PAW DFT code. That relaxed each cell's atoms again at its volume, to 0.003 eV/Å, and found its force constants by perturbation theory, at 300 eV and Γ. They were interpolated to 4×4×4 wavevectors, with the long-ranged forces of the Born charges. A mode's diffusivity sums its couplings to the others by the heat flux, and we gave that sum's delta function a Gaussian's standard deviation of 0.35 to 0.39 meV, which is four spacings of the lower half of the modes. The modes have Bose–Einstein statistics, and the structure is frozen at every temperature. Anharmonicity, the long free paths of sound waves, any electrons' heat and a film's interfaces are left out.", "known_error": "It usually reads low, and it failed its check on changes. For about 35 chalcogenide glasses and films at room temperature, it gave a median of about 0.75 of the measured value, and 0.6 to 1.15 for eight in ten. Most bulk selenides read about 0.7, as did Ge₂Sb₂Te₅, the best-measured film, while one laboratory's films and two Te-rich glasses mostly read high. It followed the changes among bulk Ge–Ga–Se glasses, but among like tellurides it did worse than assuming none. Other temperatures are unchecked, and many such glasses soften or crystallise below 600 K.", "numerical_tests": "In tests on about ten chalcogenide cells, another k-point moved the value at 300 K by up to 4%, and the recommended 500 eV by about 1% at most. Leaving out the Born charges' forces lowered it by 2 to 6%. VASP's force constants, with our own sum, gave 7% more in one cell. Twice the atoms moved GeSe₂'s by −1 ± 3%.", "cautions": ["Some of these results are doubtful; see the notes after them."], "at_300_k_w_per_m_k": 0.131, "its_standard_error_over_the_cells": 0.003, "by_cell_at_300_k_w_per_m_k": {"1": 0.115, "2": 0.139, "3": 0.131, "4": 0.136, "5": 0.131, "6": 0.132}, "thermal_diffusivity_at_300_k_mm2_per_s": 0.102, "by_temperature_w_per_m_k": {"100 K": 0.119, "150 K": 0.125, "200 K": 0.128, "250 K": 0.13, "300 K": 0.131, "400 K": 0.132, "500 K": 0.132, "600 K": 0.132}, "notes_on_the_results": {"cautions": ["In cell 1, some interpolated modes away from Γ are imaginary, and are left out."]}}, "minimum_thermal_conductivity": {"method": "Cahill and Pohl's formula, for comparison, with the speeds of sound from Voigt's averages of VASP's r²SCAN+rVV10 elastic constants. For those a learned potential proposed how the ions follow a strain.", "known_error": "It reads high. For about 35 chalcogenides, the value at 300 K was a median 1.3 times the measured one, and 1.1 to 2.1 for eight in ten. Such cells' Young's moduli average about 14% under the measured ones, so the speeds are probably a little low.", "longitudinal_and_transverse_speeds_km_per_s": [2.04, 1.08], "at_300_k_w_per_m_k": 0.24, "at_high_temperature_w_per_m_k": 0.24}, "thermodynamics": {"method": "Our harmonic sums over the same r²SCAN+rVV10 modes of our DFT code, at constant volume.", "known_error": "They weren't checked against measurements. They leave out anharmonicity, expansion, the glass transition and the configurational entropy.", "heat_capacity_j_per_g_k": {"100 K": 0.223, "150 K": 0.265, "200 K": 0.286, "250 K": 0.297, "300 K": 0.304, "400 K": 0.311, "500 K": 0.314, "600 K": 0.316}, "vibrational_entropy_at_300_k_j_per_k_and_mole_of_atoms": 42.3, "zero_point_energy_mev_per_atom": 26.5}, "vibrations": {"method": "Our sums over the same harmonic r²SCAN+rVV10 modes and Allen–Feldman diffusivities of our DFT code, with the cells pooled. A participation ratio is 1 where all atoms share a mode's energy equally.", "known_error": "They weren't checked against measurements. In four cells of various glasses, VASP's wavenumbers agreed within about 5 cm⁻¹ (root mean square). So small a cell describes the lowest band poorly, and overstates a localised mode's participation ratio.", "columns": ["per cent of the modes", "their mean diffusivity in mm²/s", "per cent of the conductivity at 300 K", "their mean participation ratio at Γ", "per cent of the infrared intensity at Γ, by the Born charges of every cell"], "by_wavenumber_per_cm": {"0 to 20": [3.7, 0.378, 14.3, 0.45, 0.1], "20 to 40": [10.1, 0.247, 25.9, 0.47, 0.5], "40 to 60": [10.9, 0.176, 19.8, 0.46, 1.2], "60 to 80": [10.5, 0.132, 14.2, 0.43, 1.6], "80 to 100": [9.4, 0.099, 9.4, 0.4, 2.5], "100 to 120": [8.6, 0.072, 6.3, 0.36, 2.6], "120 to 140": [6.0, 0.042, 2.5, 0.24, 2.3], "140 to 160": [1.9, 0.014, 0.3, 0.12, 0.6], "160 to 180": [0.3, 0.0, 0.0, 0.04, 0.1], "180 to 200": [2.8, 0.007, 0.2, 0.08, 2.5], "200 to 220": [3.2, 0.014, 0.4, 0.09, 12.2], "220 to 240": [7.5, 0.024, 1.7, 0.14, 22.1], "240 to 260": [8.5, 0.026, 2.0, 0.17, 18.3], "260 to 280": [9.3, 0.023, 1.9, 0.16, 15.9], "280 to 300": [5.5, 0.018, 0.9, 0.11, 11.9], "300 to 320": [1.8, 0.01, 0.2, 0.07, 5.4]}}, "dielectric_response": {"method": "Perturbation theory in r²SCAN+rVV10 by our DFT code, on one shifted k-point, with the ions' part from the harmonic modes at Γ. One soft mode can dominate that part in a cell, so these are medians over every cell.", "known_error": "These weren't checked against measurements, and defect levels in a quenched cell's gap can inflate them. In 99 chalcogenide cells the electronic constant was a median 6% above that of a method in VASP, and the static one 9%.", "electronic_dielectric_constant": 6.96, "static_dielectric_constant": 8.64, "mean_born_charges_e": {"As": 1.64, "Ge": 2.39, "Se": -0.57}}, "run_times": ["r²SCAN+rVV10 relaxation, perturbation theory with a field and Allen–Feldman sums in our DFT code, 6 runs (97 to 103 atoms): 1,092 to 3,036 s each on 16 vCPUs (AMD EPYC)."]}